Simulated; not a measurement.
{"step": "Ru(cyclo[C(CHCH3)CHCHCHCH])* → Ru* + cyclo[C(CHCH3)CHCHCHCH]*", "face": "CsCl-type RuSi(110)", "about": "Part of a network of reactions for the thermal atomic layer deposition of RuSi on itself. The slab was cut from the crystal at rev-vdW-DF2's lattice (a = 2.931 Å), and is 6.3 Å thick, with its lowest 50% of atoms held and Ru and Si outermost. In rev-vdW-DF2 it had the lowest surface energy of 8 endings of 5 low-index faces that aren't polar, each in its smallest cell, at chemical potentials midway between those of the film's equilibria with its two neighbouring solids. In rev-vdW-DF2's tests of this slab with Cl, CO and an adatom, a finer k-mesh than the energies' moved an energy of adsorption by up to 0.03 eV (1.5%), a wider cell (where the site was the same) by 0.02 eV (1.1%), and more held layers by 0.04 eV (2.2%), where the percentages are of those energies' mean size. The film is taken to be this form of the crystal, though it may grow in another, or be amorphous.", "method": "Plane-wave PAW DFT in our DFT code. rev-vdW-DF2 made the structures and vibrations, from starts that learned potentials proposed, and r²SCAN+rVV10, optB88-vdW and RPBE are single points on those structures. optB88-vdW is close kin to rev-vdW-DF2, so their agreement shows little, and RPBE has no dispersion, so it binds large fragments too weakly. A star marks what is adsorbed. Each fragment is alone in its cell on a clean face, where a film that grows is crowded and rough. Energies are electronic, with no zero-point energy unless they say so. The slab is Ru32Si32, with its lowest 32 atoms held, in a cell of 0.97 nm² by 25 Å, with a dipole correction. Its k-mesh is 2×2 shifted for structures and 3×3 for energies, which are extrapolated from a Gaussian smearing of 0.2 eV. Each energy had a search for lower electronic states. rev-vdW-DF2's also tested for a magnet, and the other methods have spin only where it found one. Wavenumbers are with the slab held still, so by the reduced mass the stretch of a bond to one of its atoms is too low, by up to about half where that atom is much the lighter. Reactants and products are each at their lowest found, and apart, from runs that aren't among those timed here. Atoms count as bonded within 1.22 times the sum of their covalent radii plus 0.1 Å, and hollows of different stacking aren't told apart.", "search": "The learned potential PET-MAD began 32 scans, and refined the lowest, which it also tried at 24 other places. Another learned potential climbed from 32 copies of the lowest tops. DFT tried 4 of the lowest paths, and a lower one may exist. Moves between sites and conformers are taken to be faster than the step. One calculator jumped between all these structures, which is the likely cause of any warning on its trajectory's energy.", "known_errors": ["Against 15 barriers of small molecules on Ru, Rh, Ir and NiAl, derived from measurements (three are those of functionals that match molecular beams, one of them RPBE), the mean absolute error was 0.41 eV (46% of the mean size) in rev-vdW-DF2, 0.50 (55%) in r²SCAN+rVV10, 0.35 (39%) in optB88-vdW and 0.16 (18%) in RPBE. On average rev-vdW-DF2 put the 7 from the gas 0.56 eV (77%) too low, the 5 splittings on the surface 0.29 eV (31%) too low and the 3 recombinations 0.28 eV (22%) too high. In rev-vdW-DF2, 29 differences between them of over 0.2 eV (0.87 on average) were 58% off, and 86% had the right sign. So rev-vdW-DF2 missed our pass mark (0.2 eV and 25%, with differences under 50% off and 85% right in sign). RPBE met it. Trends between faces are barely tested. No measured case had a halogen, a precursor or a large ligand, or was on Mo or a silicide.", "In all 26 whole reactions that were checked against tabulated enthalpies (of metal halides, carbonyls and RuO₄), all four methods put the way from the gaseous precursor to the film too far uphill, by a mean 1.6 to 1.9 eV a molecule (47% to 57% of the mean size). Their spread doesn't show this error, and how it's shared among the steps is unknown.", "A random 162 steps were searched again on PET-MAD alone, about three times as hard and from another seed. In rev-vdW-DF2 its top was over 0.1 eV lower (about 14% of a typical barrier) in 24, and that much higher in 11. Only 10 of the lower ones were converged saddles that lead to the products, and those were at most 0.5 eV lower.", "As a test of the program alone, VASP made r²SCAN+rVV10 single points on the same structures for 1099 steps of smaller fragments without spin. Its barriers differed from our DFT code's by a mean 0.004 eV (0.6% of their mean size), and by at most 0.03."], "outcome": "The top is a saddle that was converged on DFT's forces, with a negative curvature along its mode. DFT relaxations from its two sides gave the structures before and after it. Those could stop at 0.05 eV/Å, so either may be a shelf and no true minimum.", "top_above_the_reactants_eV": {"rev-vdW-DF2": 2.03, "r²SCAN+rVV10": 2.04, "optB88-vdW": 1.94, "RPBE": 2.21, "range": "0.27 eV, 13% of their mean size (0.10 eV without RPBE)"}, "reaction_energy_eV": {"rev-vdW-DF2": 1.42, "r²SCAN+rVV10": 1.38, "optB88-vdW": 1.38, "RPBE": 1.5, "range": "0.12 eV, 8% of their mean size (0.04 eV without RPBE)", "signs": "agree"}, "rates": {"about": "By transition-state theory, at kT/h over the highest in free energy of the top and the two sides, with no tunnelling, diffusion or count of equivalent paths. Where two fragments meet, a constant is per site, and is to be multiplied by both coverages. The adsorbate's atoms vibrate harmonically on a rigid slab, with imaginary modes and those under 50 cm⁻¹ raised to that, which understates the entropy of what is loosely bound.", "°C": [200, 300, 400], "forward": {"rev-vdW-DF2_zero_point_change_to_the_top_eV": -0.08, "rev-vdW-DF2_prefactor_over_the_top_at_300_°C_per_s": "9.6e+12", "log10_rate_constant_per_s": {"rev-vdW-DF2": [-7.8, -4.1, -1.5], "r²SCAN+rVV10": [-8.0, -4.2, -1.6], "optB88-vdW": [-6.9, -3.4, -0.9], "RPBE": [-9.7, -5.7, -2.9], "range": [2.8, 2.3, 2.0], "range_without_RPBE": [1.1, 0.8, 0.7]}}, "backward": {"rev-vdW-DF2_zero_point_change_to_the_top_eV": -0.04, "rev-vdW-DF2_prefactor_over_the_top_at_300_°C_per_s": "2.2e+12", "log10_rate_constant_per_s": {"rev-vdW-DF2": [6.2, 7.3, 8.1], "r²SCAN+rVV10": [5.8, 6.9, 7.7], "optB88-vdW": [6.8, 7.8, 8.5], "RPBE": [5.2, 6.5, 7.3], "range": [1.6, 1.3, 1.2], "range_without_RPBE": [1.0, 0.9, 0.8]}}}, "in_rev-vdW-DF2": {"apart": {"Ru(cyclo[C(CHCH3)CHCHCHCH])*": "Ru to 2 Ru and 2 Si; C to 1 Ru", "Ru*": "Ru to 2 Ru and 2 Si", "cyclo[C(CHCH3)CHCHCHCH]*": "C to 1 Ru (×4)"}, "along_the_path": {"before": {"eV_against_the_top_on_the_structures_mesh": -2.03, "parting_Ru1–C15_Å": 2.21, "bonded": "Ru to 2 Ru and 2 Si; C to 1 Ru"}, "top": {"eV_against_the_top_on_the_structures_mesh": 0.0, "parting_Ru1–C15_Å": 2.86, "bonded": "Ru to 2 Ru and 2 Si; C to 1 Ru (×2)"}, "after": {"eV_against_the_top_on_the_structures_mesh": -0.48, "parting_Ru1–C15_Å": 4.19, "bonded": "Ru to 2 Ru and 2 Si; C to 1 Ru (×4)"}}, "at_the_top": {"bonds_to_the_slab_Å": {"Ru1–Si(s)": [2.23, 2.29], "Ru1–Ru(s)": [2.57, 2.8], "C6–Ru(s)": [2.33], "C8–Ru(s)": [2.34]}, "own_bonds_Å": {"C2–C6": 1.51, "C6–C8": 1.42, "C8–C9": 1.47, "C9–C11": 1.4, "C11–C13": 1.43, "C8–C15": 1.45, "C13–C15": 1.39}, "bader_charge_e": -0.93, "bader_charges_e": {"Ru1": -0.64, "C2": 0.02, "C6": -0.1, "C8": -0.08, "C9": -0.13, "C11": -0.05, "C13": -0.03, "C15": -0.08}, "work_function_eV": {"clean": 5.14, "with_it": 4.17}, "d_band_centre_of_the_bonded_atoms_when_clean_eV": -1.33, "moment_of_the_cell_μB": 0.65, "largest_move_of_a_slab_atom_Å": 0.29, "wavenumbers_cm-1": "40i 78 80 87 129 153 171 197 201 232 238 278 378 435 560 613 639 681 724 796 806 865 872 895 950 1013 1017 1030 1045 1069 1165 1241 1288 1331 1350 1365 1408 1425 1442 1464 2886 2927 2944 2953 2983 2995 3119 3133", "structure_Å": "Ru1 0.00 0.00 1.51; C2 3.43 -0.73 2.94; H3 4.04 -1.60 2.66; H4 2.38 -0.98 2.72; H5 3.54 -0.58 4.03; C6 3.88 0.53 2.24; H7 4.97 0.68 2.30; C8 3.10 1.71 2.34; C9 3.62 3.08 2.32; H10 4.70 3.32 2.28; C11 2.61 3.93 2.79; H12 2.69 5.01 2.89; C13 1.47 3.15 3.11; H14 0.53 3.54 3.51; C15 1.75 1.81 2.87; H16 1.16 0.96 3.24; Si(s) -1.22 -1.38 0.15; Si(s) 0.70 1.40 -0.08; Ru(s) -1.92 1.21 -0.13; Ru(s) 1.49 -1.31 -0.12; Ru(s) 3.23 1.11 0.08"}}, "run_times": ["a search for a fragment's poses with the learned potential PET-MAD (80 atoms): 445 s on 16 vCPUs (AMD EPYC).", "a search for a step's saddles with the learned potential PET-MAD (80 atoms): 1,036 s on 16 vCPUs (AMD EPYC).", "rev-vdW-DF2 search for a saddle and its ends in our DFT code, with the learned potential PET-MAD choosing the steps, 2 runs (80 atoms): 1,078 to 1,810 s each on 16 vCPUs (AMD EPYC, Intel Xeon).", "rev-vdW-DF2 relaxation of a slab in our DFT code (64 atoms): 22 s on 16 vCPUs (AMD EPYC).", "rev-vdW-DF2 single point on a slab in our DFT code, with a search for lower electronic states, 3 runs (64 to 80 atoms): 13 to 379 s each on 16 vCPUs (AMD EPYC).", "r²SCAN+rVV10 single point on a slab in our DFT code, with a search for lower electronic states, 2 runs (64 to 80 atoms): 79 to 1,292 s each on 16 vCPUs (AMD EPYC, Intel Xeon).", "optB88-vdW single point on a slab in our DFT code, with a search for lower electronic states, 2 runs (64 to 80 atoms): 22 to 476 s each on 16 vCPUs (AMD EPYC, Intel Xeon).", "RPBE single point on a slab in our DFT code, with a search for lower electronic states, 2 runs (64 to 80 atoms): 19 to 190 s each on 16 vCPUs (AMD EPYC, Intel Xeon).", "searches for saddles and their ends with a learned potential, and not DFT (80 atoms): 10 s on one shared H100.", "rev-vdW-DF2 force constants of an adsorbate by finite differences in our DFT code, 3 runs (80 atoms): 525 to 966 s each on 16 vCPUs (AMD EPYC, Intel Xeon)."]}